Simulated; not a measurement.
{"material": "amorphous Ge₄₉Sb₁₂Se₃₉", "family": "infrared chalcogenide glasses", "design": {"base": "Ge", "second": "Se", "second_percent": 39, "third": "Sb", "third_percent": 12, "fourth": null, "fourth_percent": 0}, "nominal_atomic_percent": {"Ge": 49.0, "Sb": 12.0, "Se": 39.0}, "method": "One cell of this glass, which learned potentials quenched from the melt and DFT then relaxed. One cell's values scatter about the glass's. The melts were cooled under a load, which was chosen to bring six trial glasses near their measured densities. So fast a quench leaves more disorder than a real glass has, and the composition may really crystallise or unmix. VASP then calculated the cells in r²SCAN+rVV10 at one k-point, without spin. A cell counts as relaxed if no force is over 0.15 eV/Å. A learned potential proposes how the ions follow a strain or a field, and directions in which it slides are pinned. That can leave one cell's modulus a fifth too high. The moduli are Voigt's averages, an upper bound. Neighbours are counted within 0.4 Å of the sum of their covalent radii but not across four-membered rings, and their means are over the atoms. The mean bond length averages each kind of bond's median. The formation energy is from the elements' crystals and molecules, whose runs had their own cutoff and k-meshes, with no correction. The electrons' responses are plain r²SCAN's. The spectrum is of independent electrons on a finer mesh, with the empty bands raised by HSE06's shift. Tauc's line is fitted where α is 100,000 to 400,000 per cm. The index is at 1550 nm, from that spectrum alone. The index leaves out the defects' absorption, below the Tauc gap or under 0.25 eV in r²SCAN. A nearly gapless cell's index can be a fifth from the others'.", "check_against_measurements": {"summary": "Against measurements on chalcogenide films and glasses, this method's mean error, and its root-mean-square error in a change, were: density 3% low and 4% (32 cases, and 1 with no value); Young's modulus 14% low and 20% (32 cases); index 7% high and 11% (18 cases); dielectric constant κ 4% high and 24% (8 cases, and 2 with no value); Tauc gap 22% low and 29% (27 cases). Over amorphous materials of all sorts, they were 1% high and 2% for 50 bond lengths, and 1% high and 13% for 53 coordination numbers. Between like materials the Tauc gap did no better than predicting no change. There were too few cases to judge dielectric constant κ. No formation energy or thermal conductivity was compared.", "properties": {"density": {"bar": "met", "least_change_taken_as_resolved": "10%"}, "Young's modulus": {"bar": "missed, with an error in a change of 20%, against a bar of 13% and 44% for predicting no change", "least_change_taken_as_resolved": "22%"}, "refractive index": {"bar": "missed, with an error in a change of 11%, against a bar of 3.5% and 22% for predicting no change", "least_change_taken_as_resolved": "13%"}, "mean bond length": {"bar": "missed, with an error in a change of 2.7% among films, against a bar of 2% and 22% for predicting no change", "least_change_taken_as_resolved": "4%"}, "mean coordination number": {"bar": "missed, with an error in a change of 13% (15% among films), against a bar of 10% and 69% for predicting no change", "least_change_taken_as_resolved": "17%"}}, "failed": {"Tauc gap, between like materials": "an error in a change of 29%, against a bar of 9% and 24% for predicting no change"}}, "atoms_in_the_cell": {"Ge": 49, "Sb": 12, "Se": 39}, "density_g_per_cm3": 4.954, "youngs_modulus_gpa": 33.755, "mean_coordination": 3.1, "mean_bond_length_angstrom": 2.511, "formation_energy_ev_per_atom": -0.052, "refractive_index": 3.943, "tauc_gap_ev": 0.64, "bulk_modulus_gpa": 25.684, "shear_modulus_gpa": 13.176, "hse06_gap_between_levels_at_gamma_ev": 0.755, "failures": ["It gave no response to a field. Its ε∞ was very uneven or far too large, as a level in the gap can make it, and is left out."], "structure_from_the_learned_potential": {"cubic_cell_side_angstrom": 13.977, "positions_angstrom": {"Ge": [[13.971, 0.8, 6.586], [13.866, 3.889, 2.976], [12.105, 6.949, 10.938], [4.296, 5.348, 6.633], [5.011, 12.877, 5.885], [5.155, 3.278, 7.696], [0.332, 6.877, 12.176], [3.606, 4.012, 13.107], [7.557, 5.284, 2.478], [7.976, 7.427, 10.867], [9.919, 4.735, 11.969], [1.519, 4.698, 11.892], [8.235, 9.742, 5.997], [1.523, 0.225, 12.164], [5.667, 5.758, 0.807], [12.758, 8.89, 1.901], [8.928, 11.422, 7.809], [11.996, 8.735, 6.721], [11.204, 8.439, 9.091], [9.38, 0.059, 12.243], [0.424, 6.026, 6.169], [1.032, 1.303, 9.918], [13.071, 11.717, 13.522], [7.776, 7.185, 6.416], [5.808, 1.282, 6.198], [5.213, 8.196, 0.51], [13.052, 4.45, 0.711], [12.054, 5.263, 5.964], [7.904, 3.441, 4.154], [1.792, 3.689, 9.644], [11.478, 10.827, 5.486], [2.087, 5.399, 7.837], [9.861, 10.41, 9.817], [2.75, 1.621, 4.444], [8.506, 4.686, 6.393], [7.881, 3.149, 11.134], [3.609, 1.458, 12.866], [10.563, 4.381, 0.408], [4.281, 6.397, 4.241], [6.441, 0.085, 0.57], [2.091, 9.387, 7.86], [4.179, 11.277, 12.746], [6.009, 11.116, 2.189], [0.372, 8.479, 6.261], [1.622, 8.951, 12.355], [12.547, 12.582, 8.946], [9.671, 2.19, 1.081], [2.572, 12.257, 11.102], [12.534, 0.946, 4.449]], "Sb": [[13.332, 11.901, 3.911], [1.106, 12.362, 7.064], [4.317, 8.743, 12.012], [0.804, 9.407, 3.81], [7.444, 13.432, 8.744], [4.066, 8.639, 5.937], [5.572, 7.299, 7.981], [3.443, 11.433, 1.418], [6.477, 12.579, 12.338], [2.936, 13.703, 8.818], [2.663, 12.827, 4.698], [5.967, 10.595, 4.846]], "Se": [[5.382, 11.866, 8.038], [4.162, 0.63, 1.082], [0.483, 13.651, 0.218], [12.802, 1.162, 8.789], [8.084, 0.753, 6.574], [5.691, 2.538, 4.163], [11.076, 0.664, 0.007], [1.241, 5.589, 3.959], [13.952, 6.626, 0.572], [0.843, 10.583, 10.758], [11.882, 4.617, 10.565], [9.255, 7.124, 8.766], [7.343, 4.007, 8.46], [3.561, 8.834, 2.076], [9.713, 1.69, 10.472], [0.195, 3.096, 13.103], [2.073, 7.316, 9.282], [10.958, 12.27, 10.905], [0.667, 9.957, 0.428], [10.589, 4.045, 7.375], [4.153, 3.272, 9.9], [11.862, 3.625, 4.199], [1.782, 2.383, 6.574], [5.672, 5.068, 12.492], [6.789, 7.058, 3.965], [7.913, 9.865, 11.021], [10.132, 7.234, 12.366], [10.853, 12.681, 6.949], [11.865, 11.469, 1.796], [7.174, 9.552, 0.832], [7.419, 13.044, 2.455], [9.298, 1.621, 3.38], [5.322, 0.687, 11.288], [10.957, 7.223, 5.144], [9.576, 10.399, 4.133], [0.61, 1.574, 3.071], [9.653, 6.168, 1.738], [3.647, 4.647, 1.447], [7.5, 2.228, 0.012]]}}, "structure_relaxed_by_dft": {"cubic_cell_side_angstrom": 13.95, "positions_angstrom": {"Ge": [[0.11, 0.876, 6.499], [13.589, 3.899, 3.023], [12.138, 6.83, 10.791], [4.253, 5.441, 6.578], [4.948, 12.865, 5.916], [5.162, 3.364, 7.656], [0.296, 6.826, 12.141], [3.62, 4.001, 13.038], [7.52, 5.052, 2.572], [8.126, 7.869, 11.466], [9.933, 4.579, 11.886], [1.511, 4.675, 11.854], [8.159, 9.818, 6.154], [1.524, 0.193, 12.134], [5.616, 5.642, 0.961], [12.426, 8.894, 1.85], [8.94, 11.471, 8.011], [11.881, 8.781, 6.709], [11.114, 8.441, 9.089], [9.5, 13.869, 12.054], [0.316, 6.041, 6.168], [1.065, 1.273, 9.855], [13.024, 11.651, 13.538], [7.782, 7.249, 6.46], [5.79, 1.306, 6.186], [5.137, 8.069, 0.593], [12.943, 4.401, 0.694], [11.92, 5.35, 5.973], [8.026, 3.13, 4.212], [1.772, 3.665, 9.597], [11.4, 10.916, 5.507], [2.021, 5.371, 7.782], [10.154, 10.563, 10.007], [2.654, 1.707, 4.1], [8.488, 4.747, 6.441], [7.812, 3.071, 10.961], [3.583, 1.454, 12.811], [10.475, 4.22, 0.359], [4.318, 6.418, 4.138], [6.512, 13.883, 0.418], [2.089, 9.356, 7.879], [4.168, 11.197, 12.657], [5.966, 11.025, 2.153], [0.305, 8.506, 6.301], [1.583, 8.892, 12.381], [12.699, 12.692, 8.762], [9.709, 1.995, 0.94], [2.514, 12.162, 11.064], [12.452, 0.789, 4.505]], "Sb": [[13.336, 11.892, 3.91], [1.173, 12.388, 6.967], [4.276, 8.627, 12.027], [0.578, 9.25, 3.744], [7.391, 13.548, 8.778], [4.008, 8.662, 5.827], [5.487, 7.428, 7.931], [3.421, 11.444, 1.359], [6.436, 12.505, 12.057], [3.017, 13.592, 8.832], [2.669, 12.897, 4.558], [5.929, 10.618, 4.838]], "Se": [[5.365, 11.733, 8.031], [4.244, 0.536, 0.995], [0.653, 13.44, 0.254], [12.853, 1.256, 8.678], [8.092, 0.828, 6.551], [5.68, 2.408, 4.074], [11.258, 0.8, 13.576], [1.036, 5.632, 3.898], [13.775, 6.602, 0.548], [0.766, 10.499, 10.752], [12.027, 4.448, 10.599], [8.899, 7.559, 9.097], [7.278, 4.152, 8.555], [3.493, 8.821, 2.11], [9.521, 1.492, 10.138], [0.347, 3.049, 13.226], [2.052, 7.257, 9.274], [11.38, 12.47, 10.861], [0.625, 9.841, 0.488], [10.564, 4.373, 7.627], [4.157, 3.385, 9.842], [11.619, 3.635, 4.335], [1.884, 2.462, 6.312], [5.748, 5.021, 12.586], [6.8, 6.967, 4.011], [8.877, 10.176, 11.947], [10.335, 7.013, 12.434], [10.79, 12.778, 6.989], [11.784, 11.505, 1.838], [7.146, 9.378, 0.889], [7.453, 12.909, 2.348], [9.429, 1.329, 3.152], [5.282, 0.758, 11.22], [10.921, 7.316, 5.028], [9.479, 10.511, 4.21], [0.316, 1.543, 2.937], [9.445, 6.059, 1.549], [3.519, 4.567, 1.409], [7.547, 2.055, 13.843]]}}, "run_times": ["melt and quench on a learned NEP in LAMMPS, and an anneal on PET-MAD-S 1.6, 6 runs (100 atoms): 762 to 1,292 s each on 4 vCPUs (AMD EPYC, Intel Xeon).", "r²SCAN+rVV10 relaxation in VASP, 6 runs (100 atoms): 373 to 1,110 s each on 16 vCPUs (AMD EPYC, Intel Xeon).", "r²SCAN response to a field in VASP, 2 runs (100 atoms): 2,475 to 3,101 s each on 16 vCPUs (AMD EPYC).", "r²SCAN+rVV10 force constants in VASP, 2 runs (100 atoms): 438 to 785 s each on 16 vCPUs (AMD EPYC).", "r²SCAN+rVV10 elastic constants in VASP, 6 runs (100 atoms): 702 to 1,877 s each on 16 vCPUs (AMD EPYC, Intel Xeon).", "HSE06 levels in VASP, 4 runs (100 atoms): 133 to 251 s each on 16 vCPUs (AMD EPYC, Intel Xeon).", "r²SCAN optical spectrum in VASP, 4 runs (100 atoms): 392 to 741 s each on 16 vCPUs (AMD EPYC, Intel Xeon).", "r²SCAN response to a field in VASP, with no result, 2 runs: 144 to 151 s each on 16 vCPUs (AMD EPYC)."]}